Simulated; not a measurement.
{"material": "amorphous SiO₂/largely crystalline HfO₂ with an oxide layer of 50% Ag and 50% Mg", "family": "dipole layers between amorphous silica and largely crystalline hafnia", "design": {"dopant": "Mg", "codopant": "Ag", "share": 50}, "added_cations_1e14_per_cm2": {"Ag": 3.63, "Mg": 3.63}, "method": "Learned potentials made this structure. NEP89 quenched the two films, and PET-MAD relaxed them, and then, with every mass set to 25 u, melted the middle of the stack at 5000 K, held it at 3200 K for 4.5 ps, cooled it to 1400 K in 9 ps and then to 100 K, and relaxed it. r²SCAN at 500 eV (PAW, Γ point, dipole correction) then relaxed it for up to 12 steps, towards 0.12 eV/Å. Atoms tagged 0 stayed where the potentials put them, and those tagged 2 moved as one body. The undoped stacks' and crystalline oxides' values were calculated beforehand in the DFT code, with the same PAW files. A threshold shift is the vacuum step of a blank, which is the same stack with a layer of HfO₂, less this stack's.", "check_against_measurements": "This method missed its check: for six elements, differences between mean shifts were 0.32 V off, where 0.25 was allowed and predicting no change gives 0.44. That supports a large change's direction, and not its size. The other quantities are unchecked. No measured shift was compared for Ag.", "limits": "There is no silicon channel, gate metal or fixed charge, and the layer was put at the interface by hand. The potentials have no explicit long-range electrostatics. PET-MAD's energies favour large dipoles more than r²SCAN's do, so it probably exaggerates differences between layers. The slab's free faces can set its gap. The melt's height is fixed by an assumed volume for each oxide, which the added thickness mostly repeats.", "note": "This is one small glass. Its step scatters from glass to glass by 0.6 to 1.2 V, depending on the layer, so only the mean of many is a prediction. A state's shares are as the DFT code divides it among the atoms, and another division would give other shares.", "zero_of_the_shifts": "The blank only adds HfO₂ to HfO₂, which should shift nothing, yet its vacuum step lies 0.26 ± 0.05 V from that of the stack with no layer, for an unknown cause. So the zero of these shifts is unsure by about that much, and those from the blank were mostly more negative than the measured ones.", "threshold_shift_of_all_cells_V": {"mean": -0.776, "standard_error": 0.081, "cells": 123, "mean_from_the_stack_with_no_layer": -0.506}, "r2SCAN": {"vacuum_step_hafnia_less_silica_eV": -0.15, "slab_gap_eV": 2.565, "highest_filled_state_shares": {"Si": 0.01, "O": 0.51, "Hf": 0.02, "Mg": 0.01, "Ag": 0.45}, "lowest_empty_state_shares": {"Si": 0.05, "O": 0.47, "Hf": 0.05, "Mg": 0.01, "Ag": 0.43}, "threshold_shift_V": -1.45, "largest_force_left_eV_per_angstrom": 0.455, "dopants": {"Ag": {"effective_coordination_number": 2.84, "oxygen_bond_angstrom": 2.272, "share_of_its_oxygens_on_Si": 0.27, "share_of_its_oxygens_on_Hf": 0.73}, "Mg": {"effective_coordination_number": 4.71, "oxygen_bond_angstrom": 2.07, "share_of_its_oxygens_on_Si": 0.17, "share_of_its_oxygens_on_Hf": 0.83}}, "Si_O_Si_bridges": 46, "oxygens_on_one_Si": 4, "O_O_bonds": 0}, "structure_from_the_learned_potentials": {"cell_angstrom": [10.5, 10.5, 28.0], "elements": "Si Si Si Si O Si O O O O O O O O Si O Si O O O O Si Si O Si O Si Si O Si O Si O O Si O O Si Si O Si O O O Si O Si O O O O O O O O Si O O O Si O O O O O O Si O O O Si O O O O Hf Hf Hf O O Hf O Hf O Hf O O Hf O O Hf Hf O O Hf Hf O O Hf Hf O O O O Hf O O Hf O Hf O O Hf O O O O O O O Hf O O O O Hf Hf O O O O O Hf Hf O O O O O O O O Hf Hf Mg Ag O Ag Mg O Mg O Mg O O O Ag Ag", "tags": "10110101010010101001100110010000001010010001110011011111001011010101111012222222211112211112212111111122111221212121221211121121221112221212222211111111111111", "positions_angstrom": [[5.321, 9.684, 12.699], [0.029, 0.477, 6.192], [4.445, 1.129, 10.838], [1.53, 0.993, 9.897], [0.359, 4.674, 5.553], [8.306, 2.896, 11.46], [9.82, 3.483, 7.575], [4.933, 0.761, 12.339], [0.684, 6.24, 7.763], [6.783, 9.48, 11.946], [0.181, 1.954, 5.541], [3.672, 9.9, 7.844], [10.076, 7.535, 10.14], [10.15, 7.222, 5.564], [4.5, 3.887, 9.468], [7.643, 7.976, 5.642], [10.29, 6.226, 9.138], [6.54, 6.491, 7.44], [8.519, 3.264, 5.272], [5.064, 10.454, 9.896], [9.715, 3.382, 12.295], [5.299, 6.483, 8.452], [2.772, 0.63, 7.243], [9.676, 6.875, 12.851], [8.159, 10.16, 11.357], [7.267, 3.893, 7.494], [9.726, 9.904, 8.713], [2.082, 5.099, 10.867], [4.418, 3.445, 7.944], [9.18, 8.419, 6.069], [9.658, 9.838, 5.393], [4.358, 3.107, 6.373], [4.987, 6.878, 5.361], [2.139, 1.494, 8.471], [0.771, 2.852, 12.2], [1.559, 10.446, 6.401], [4.123, 8.64, 12.203], [0.732, 6.16, 6.133], [6.57, 6.749, 5.852], [5.258, 7.976, 9.082], [3.713, 6.039, 6.024], [9.44, 8.628, 7.688], [3.912, 6.239, 7.628], [4.95, 2.608, 10.394], [4.252, 9.234, 9.183], [4.278, 3.477, 15.328], [8.556, 4.02, 8.449], [9.779, 0.637, 7.637], [0.842, 2.676, 18.849], [9.389, 9.316, 12.08], [2.232, 6.563, 5.631], [0.676, 2.051, 10.78], [5.398, 5.258, 9.544], [8.464, 9.988, 9.755], [8.402, 3.204, 9.852], [10.246, 7.936, 11.738], [7.074, 5.351, 5.201], [8.817, 5.601, 8.772], [1.73, 4.198, 12.174], [9.993, 3.36, 5.964], [0.649, 5.289, 10.15], [2.843, 0.861, 10.846], [3.708, 4.437, 5.676], [0.594, 10.175, 9.602], [3.584, 1.677, 6.284], [1.357, 2.237, 13.555], [7.146, 3.866, 5.87], [2.993, 4.204, 9.912], [2.93, 8.695, 9.955], [8.158, 1.269, 11.675], [2.823, 8.035, 11.428], [5.812, 2.971, 5.64], [6.337, 3.249, 17.606], [0.739, 6.611, 22.746], [7.742, 6.61, 22.739], [4.242, 10.492, 21.268], [5.991, 2.656, 22.369], [7.741, 10.494, 21.27], [5.991, 4.127, 20.976], [9.494, 6.655, 20.783], [9.49, 2.656, 22.375], [7.741, 5.79, 19.006], [2.664, 6.802, 18.682], [1.992, 2.833, 16.557], [4.446, 4.185, 17.272], [5.992, 6.654, 20.783], [9.492, 4.127, 20.985], [0.497, 9.537, 17.325], [2.897, 6.423, 11.272], [4.233, 0.258, 19.133], [7.75, 9.802, 17.066], [7.742, 5.241, 21.266], [7.737, 3.804, 22.796], [2.305, 10.5, 17.045], [0.742, 5.243, 21.271], [7.838, 4.622, 16.95], [0.745, 4.824, 15.376], [9.178, 3.231, 17.508], [2.267, 3.681, 14.737], [2.358, 1.444, 18.529], [5.298, 9.576, 14.289], [2.962, 5.647, 14.336], [2.488, 1.407, 20.786], [2.49, 9.38, 20.985], [0.54, 4.098, 17.465], [2.527, 5.342, 17.188], [3.192, 7.762, 16.748], [0.739, 10.494, 21.272], [5.993, 1.404, 20.786], [5.882, 6.807, 18.712], [2.488, 6.658, 20.788], [7.903, 4.825, 15.015], [4.241, 5.242, 21.267], [6.338, 8.448, 17.761], [4.243, 6.608, 22.741], [0.976, 7.875, 18.457], [9.49, 9.378, 20.98], [4.242, 3.801, 22.794], [4.307, 5.371, 19.088], [5.992, 9.376, 20.979], [1.942, 6.637, 15.617], [7.664, 0.549, 19.008], [9.088, 8.569, 18.018], [0.741, 1.361, 22.746], [0.595, 8.232, 15.536], [9.665, 6.839, 18.727], [2.491, 2.656, 22.371], [0.76, 0.096, 19.114], [7.74, 9.052, 22.796], [0.738, 9.054, 22.797], [9.548, 0.344, 16.941], [7.967, 8.896, 15.336], [5.861, 1.51, 18.636], [2.49, 7.906, 22.373], [4.242, 9.051, 22.795], [0.741, 3.804, 22.799], [5.908, 0.386, 16.972], [7.741, 1.361, 22.745], [4.024, 2.672, 18.482], [4.24, 1.359, 22.74], [2.491, 4.128, 20.982], [9.491, 1.407, 20.789], [5.992, 7.904, 22.369], [9.49, 7.905, 22.369], [9.567, 1.552, 18.709], [5.909, 3.871, 13.921], [9.587, 5.756, 17.1], [6.059, 7.54, 15.343], [4.428, 9.323, 17.754], [0.751, 5.426, 19.136], [8.796, 4.982, 13.322], [5.866, 5.706, 16.954], [9.447, 8.125, 14.487], [7.346, 3.897, 12.247], [4.209, 7.935, 19.137], [1.329, 8.304, 12.045], [5.194, 1.4, 15.074], [3.331, 9.86, 15.241]]}, "structure_after_r2SCAN": {"cell_angstrom": [10.5, 10.5, 28.0], "elements": "Si Si Si Si O Si O O O O O O O O Si O Si O O O O Si Si O Si O Si Si O Si O Si O O Si O O Si Si O Si O O O Si O Si O O O O O O O O Si O O O Si O O O O O O Si O O O Si O O O O Hf Hf Hf O O Hf O Hf O Hf O O Hf O O Hf Hf O O Hf Hf O O Hf Hf O O O O Hf O O Hf O Hf O O Hf O O O O O O O Hf O O O O Hf Hf O O O O O Hf Hf O O O O O O O O Hf Hf Mg Ag O Ag Mg O Mg O Mg O O O Ag Ag", "tags": "10110101010010101001100110010000001010010001110011011111001011010101111012222222211112211112212111111122111221212121221211121121221112221212222211111111111111", "positions_angstrom": [[5.346, 9.613, 12.631], [0.029, 0.477, 6.192], [4.451, 1.114, 10.821], [1.537, 0.959, 9.883], [0.359, 4.674, 5.553], [8.307, 2.837, 11.389], [9.82, 3.483, 7.575], [4.951, 0.71, 12.305], [0.684, 6.24, 7.763], [6.784, 9.426, 11.85], [0.181, 1.954, 5.541], [3.672, 9.9, 7.844], [10.149, 7.536, 10.127], [10.15, 7.222, 5.564], [4.497, 3.88, 9.467], [7.643, 7.976, 5.642], [10.289, 6.23, 9.138], [6.54, 6.491, 7.44], [8.519, 3.264, 5.272], [5.067, 10.462, 9.858], [9.695, 3.319, 12.237], [5.299, 6.483, 8.452], [2.772, 0.63, 7.243], [9.719, 6.79, 12.741], [8.161, 10.128, 11.317], [7.267, 3.893, 7.494], [9.726, 9.904, 8.713], [2.042, 5.073, 10.787], [4.418, 3.445, 7.944], [9.18, 8.419, 6.069], [9.658, 9.838, 5.393], [4.358, 3.107, 6.373], [4.987, 6.878, 5.361], [2.139, 1.494, 8.471], [0.748, 2.794, 12.148], [1.559, 10.446, 6.401], [4.153, 8.584, 12.087], [0.732, 6.16, 6.133], [6.57, 6.749, 5.852], [5.254, 7.974, 9.077], [3.713, 6.039, 6.024], [9.44, 8.628, 7.688], [3.912, 6.239, 7.628], [4.951, 2.604, 10.394], [4.249, 9.231, 9.177], [4.355, 3.68, 14.918], [8.556, 4.02, 8.449], [9.779, 0.637, 7.637], [0.816, 2.784, 18.363], [9.422, 9.33, 11.972], [2.232, 6.563, 5.631], [0.656, 2.02, 10.724], [5.393, 5.253, 9.541], [8.441, 10.012, 9.703], [8.427, 3.121, 9.788], [10.266, 7.946, 11.761], [7.074, 5.351, 5.201], [8.817, 5.601, 8.772], [1.698, 4.168, 12.1], [9.993, 3.36, 5.964], [0.598, 5.2, 10.096], [2.848, 0.848, 10.838], [3.708, 4.437, 5.676], [0.606, 10.15, 9.576], [3.584, 1.677, 6.284], [1.405, 2.213, 13.47], [7.146, 3.866, 5.87], [2.979, 4.163, 9.882], [2.902, 8.712, 9.907], [8.111, 1.239, 11.657], [2.81, 8.017, 11.365], [5.812, 2.971, 5.64], [6.316, 3.337, 17.169], [0.735, 6.704, 22.317], [7.739, 6.704, 22.31], [4.238, 10.585, 20.839], [5.988, 2.75, 21.94], [7.738, 10.587, 20.841], [5.988, 4.22, 20.547], [9.49, 6.748, 20.354], [9.487, 2.749, 21.946], [7.757, 5.868, 18.547], [2.678, 7.014, 18.299], [2.293, 3.165, 16.309], [4.331, 4.243, 16.953], [5.989, 6.748, 20.354], [9.489, 4.22, 20.556], [0.479, 9.673, 16.882], [2.839, 6.419, 11.106], [4.238, 0.336, 18.664], [7.77, 9.837, 16.569], [7.738, 5.335, 20.836], [7.734, 3.897, 22.367], [2.182, 10.767, 16.549], [0.738, 5.337, 20.842], [7.782, 4.773, 16.627], [0.805, 4.946, 15.004], [9.193, 3.429, 17.05], [2.368, 3.885, 14.357], [2.374, 1.561, 18.128], [5.292, 9.472, 14.205], [3.013, 5.804, 13.898], [2.485, 1.5, 20.357], [2.487, 9.473, 20.556], [0.579, 4.275, 17.063], [2.528, 5.612, 16.785], [3.237, 8.039, 16.33], [0.736, 10.587, 20.842], [5.99, 1.497, 20.356], [5.871, 6.903, 18.297], [2.484, 6.751, 20.358], [7.993, 5.315, 14.701], [4.238, 5.336, 20.838], [6.4, 8.527, 17.399], [4.24, 6.702, 22.312], [0.982, 8.042, 18.112], [9.487, 9.472, 20.55], [4.239, 3.895, 22.365], [4.26, 5.496, 18.683], [5.989, 9.469, 20.55], [2.068, 6.865, 15.222], [7.674, 0.654, 18.593], [9.113, 8.74, 17.66], [0.737, 1.454, 22.317], [0.533, 8.189, 15.291], [9.692, 7.017, 18.334], [2.488, 2.749, 21.942], [0.763, 0.22, 18.687], [7.736, 9.146, 22.367], [0.735, 9.147, 22.368], [9.522, 0.464, 16.464], [8.02, 8.705, 15.039], [5.886, 1.588, 18.221], [2.487, 7.999, 21.944], [4.238, 9.144, 22.366], [0.738, 3.897, 22.37], [5.943, 0.462, 16.543], [7.738, 1.454, 22.316], [4.072, 2.775, 18.23], [4.237, 1.453, 22.311], [2.488, 4.222, 20.553], [9.487, 1.5, 20.36], [5.988, 7.998, 21.94], [9.487, 7.998, 21.94], [9.563, 1.642, 18.259], [5.873, 4.072, 13.534], [9.561, 6.032, 16.616], [6.078, 7.351, 14.806], [4.551, 9.418, 17.28], [0.719, 5.548, 18.698], [8.8, 5.043, 13.008], [5.798, 5.767, 16.585], [9.288, 7.233, 14.862], [7.363, 3.948, 12.047], [4.246, 8.076, 18.727], [1.364, 8.311, 12.055], [5.255, 1.581, 14.769], [3.228, 10.123, 14.785]]}, "run_times": ["melt and quench of 2 cells with the learned potential PET-MAD, 64 runs (158 atoms): 2,712 to 5,168 s each on 4 vCPUs (AMD EPYC, Intel Xeon).", "r²SCAN relaxation, 124 runs (158 atoms): 103 to 993 s each on 16 vCPUs (AMD EPYC, Intel Xeon).", "HSE06 single point, 3 runs (158 atoms): 887 to 1,082 s each on 16 vCPUs (Intel Xeon)."]}